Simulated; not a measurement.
{"formula": "ZrTa6C3S6", "space_group": "C2/m", "property": "relaxed structure and formation energy", "method": {"name": "r²SCAN", "program": "dft", "known_error": "On compounds other than oxides and halides in our tests, it missed measured formation enthalpies by 0.06 eV per atom and volumes by 1.6% on average. Its competing phases and elements may have used any of our builds. Put on one zero, their energies agreed within 0.13 meV per atom in nine of ten, but about one magnetic run in fifty ended in another state."}, "notes": ["A learned potential took the relaxation's first steps, and DFT finished it. No distortion of lower symmetry was looked for, except any that an order of spins or orbitals brings, so the crystal may be unstable against one.", "The values with spin–orbit coupling rest on a further run, with no atom moved. All the others leave it out.", "The hull is built from a list of measured and predicted phases of these elements, in the same method. Most of those were relaxed by a learned potential and then loosely by DFT, which in a few left the potential's cell as it was.", "In our tests the cohesive energies of 22 transition metals missed by 0.4 eV per atom on average, and a compound carries its elements' errors in proportion.", "The states at the Fermi level are averaged over about 0.1 eV.", "A label such as Ta1 counts that element's sites, in the structure's order.", "Our list of phases has no other structure of this formula, so none was compared."], "structure": {"cell": {"a": 5.762, "b": 9.982, "c": 9.101, "beta": 102.26}, "sites": [["Zr", "2a", 0, 0, 0], ["Ta", "4i", 0.1236, 0, 0.3762], ["Ta", "8j", 0.1254, 0.334, 0.3749], ["C", "2d", 0, 0.5, 0.5], ["C", "4h", 0, 0.1684, 0.5], ["S", "4i", 0.2753, 0, 0.8143], ["S", "8j", 0.2301, 0.1682, 0.187]], "relaxed_in": "r²SCAN", "before_relaxation": {"source": "a guess, made by putting other elements into another crystal's structure, and relaxing or resizing it with learned potentials", "space_group": "C2/m", "cell": {"a": 5.803, "b": 10.046, "c": 8.977, "beta": 102.42}, "sites": [["Zr", "2a", 0, 0, 0], ["Ta", "4i", 0.1241, 0, 0.3741], ["Ta", "8j", 0.1248, 0.3336, 0.3741], ["C", "2d", 0, 0.5, 0.5], ["C", "4h", 0, 0.1673, 0.5], ["S", "4i", 0.2765, 0, 0.8151], ["S", "8j", 0.2306, 0.1689, 0.1851]]}}, "values": {"formation_energy_eV_per_atom": -1.128, "energy_above_hull_meV_per_atom": 29, "cohesive_energy_eV_per_atom": 7.0, "band_gap_eV": 0.0, "states_at_fermi_level_per_eV_per_atom": 0.33, "unenhanced_sommerfeld_coefficient_mJ_per_K2_per_mol_of_atoms": 0.78, "density_g_per_cm3": 9.12, "volume_Å3_per_atom": 15.99, "magnetic_order": "none", "formation_energy_with_spin_orbit_eV_per_atom": -1.123, "band_gap_with_spin_orbit_eV": 0.0, "states_at_fermi_level_with_spin_orbit_per_eV_per_atom": 0.33, "dimensions_of_bonding": 3, "is_polar": false, "nearest_neighbours_Å": {"Ta–C": 2.21, "Ta–S": 2.54, "Zr–S": 2.55}, "neighbours": {"Zr": "6 S at 2.55 Å [ZrS₆ octahedron, angles 82 to 98°]", "Ta1 and Ta2": "3 C at 2.21 to 2.22 Å, 3 S at 2.54 to 2.57 Å and 3 Ta at 2.91 to 2.94 Å [TaC₃S₃ octahedron, angles 81 to 98°]", "C1 and C2": "6 Ta at 2.21 to 2.22 Å", "S1 and S2": "3 Ta at 2.54 to 2.57 Å and 1 Zr at 2.55 Å"}, "shortest_distances_of_other_pairs_Å": {"Zr–Ta": 3.35}, "lowest_mixture_of_other_formulas": [{"formula": "ZrTa4S8", "space_group": "P6_3/mmc", "share_of_atoms": 0.361, "formation_energy_eV_per_atom": -1.407, "structure_is_by_analogy": true}, {"formula": "Ta6C5", "space_group": "P3_112", "share_of_atoms": 0.306, "formation_energy_eV_per_atom": -0.718, "structure_is_by_analogy": true}, {"formula": "Ta2CS2", "space_group": "P3m1", "share_of_atoms": 0.243, "formation_energy_eV_per_atom": -1.077, "structure_is_from": "our own calculations"}, {"formula": "Zr5S8", "space_group": "R-3m", "share_of_atoms": 0.09, "formation_energy_eV_per_atom": -1.854, "structure_is_by_analogy": true}], "energy_above_that_mixture_meV_per_atom": 29}, "notes_on_the_results": {"notes": ["Through its 6 S, Zr shares faces with 2 Ta, and corners with 12 Ta. Through its 3 C and 3 S, Ta1 shares a face with 1 Zr, edges with 9 Ta, and corners with 3 Ta (Ta–C–Ta 179 to 180°). Through its 3 C and 3 S, Ta2 shares edges with 9 Ta, and corners with 3 Zr and 3 Ta (Ta–C–Ta 179 to 180°).", "The formation energy is relative to ω-Zr (lower in r²SCAN than its usual form), bcc Ta, graphite and orthorhombic S₈.", "The relaxed crystal is itself among the listed phases, one built by analogy with a form of TiTa₆C₃S₆.", "No lower state came from starting with parallel or opposed spins."]}, "run_times": {"relaxation_and_ground_state": ["The learned potential PET-MAD, first guess at the structure, which DFT may not use (16 atoms): 15 s on 4 vCPUs (AMD EPYC).", "r²SCAN single point, 2 runs (16 atoms): 17 s (135 k-points, light settings) and 22 s (45 k-points, spin-polarised) on 4 vCPUs (AMD EPYC).", "r²SCAN single point, 12 runs: from 7 s (16 atoms, 144 k-points, light settings) to 31 s (32 atoms, 72 k-points, spin-polarised, light settings) on 16 vCPUs (AMD EPYC), summing to 3.2 min.", "r²SCAN relaxation, 2 runs (16 atoms): 15 s (168 k-points, 5 steps) and 20 s (384 k-points, 4 steps) on 16 vCPUs (AMD EPYC).", "r²SCAN single point with band energies (16 atoms, 196 k-points, bands at 298 k-points): 21 s on 16 vCPUs (AMD EPYC).", "r²SCAN single point with density of states (16 atoms, 75 k-points, 600-point k-mesh for the density of states): 6 s on 16 vCPUs (AMD EPYC).", "r²SCAN+SOC single point with density of states (16 atoms, 75 k-points, 600-point k-mesh for the density of states): 45 s on 16 vCPUs (AMD EPYC).", "Together these used 83 vCPU-minutes."]}}